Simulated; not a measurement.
{"formula": "C20H12N4S4", "space_group": "P-1", "property": "relaxed structure and formation energy", "method": {"name": "r²SCAN+rVV10", "program": "dft", "known_error": "On molecular and organic crystals with hydrogen in our tests, none with a Hubbard U, it put 14 formation energies 0.1 eV per atom below their measured enthalpies, and made volumes 5% too small, on average. Its competing phases and elements may have used any of our builds. Put on one zero, their energies agreed within 0.13 meV per atom in nine of ten, but about one magnetic run in fifty ended in another state."}, "notes": ["The hull is built from a list of measured and predicted phases of these elements, in the same method. Most of those were relaxed by a learned potential and then loosely by DFT, which in a few left the potential's cell as it was.", "The formation energy leaves out zero-point energy, which matters with so much hydrogen.", "The cohesive energy is relative to free atoms, and not to free molecules.", "An organic compound can lie far above the hull and still keep, since its bonds change only over high barriers.", "The groups are judged by their atoms' distances, and leave out bonds to metals.", "A label such as C1 counts that element's sites, in the structure's order.", "The formation energy is relative to graphite, H₂ molecules, N₂ molecules and orthorhombic S₈.", "Our list of phases has no other structure of this formula, so none was compared.", "In a crystal of molecules, the gap in r²SCAN+rVV10 was typically 35 to 45% narrower than by G₀W₀ in our tests."], "values": {"formation_energy_eV_per_atom": 0.107, "energy_above_hull_meV_per_atom": 270, "cohesive_energy_eV_per_atom": 5.24, "band_gap_eV": 2.85, "gap_is_direct": true, "least_direct_gap_eV": 2.85, "density_g_per_cm3": 1.57, "volume_Å3_per_atom": 11.56, "magnetic_order": "none", "covalent_groups_of_non_metals_per_formula_unit": {"C20H12N4S4": 1}, "dimensions_of_bonding": 0, "is_polar": false, "nearest_neighbours_Å": {"C–H": 1.08, "C–N": 1.33, "C–S": 1.77}, "neighbours": {"C1, C3, C7, C10, C12, C16, C18 and C19": "1 N at 1.33 Å, 1 C at 1.39 to 1.40 Å (N–C–C 123 to 124°) and 1 S at 1.77 to 1.78 Å", "C2, C4, C5, C6, C8, C9, C11, C13, C14, C15, C17 and C20": "1 H at 1.08 to 1.09 Å and 2 C at 1.38 to 1.40 Å (C–C–C 117 to 120°)", "H1, H2, H3, H4, H5, H6, H7, H8, H9, H10, H11 and H12": "1 C at 1.08 to 1.09 Å", "N1, N2, N3 and N4": "2 C at 1.33 Å (117 to 118° apart)", "S1, S2, S3 and S4": "2 C at 1.77 to 1.78 Å (101 to 104° apart)"}, "lowest_mixture_of_other_formulas": [{"formula": "C", "share_of_atoms": 0.483}, {"formula": "(NH4)2S5", "space_group": "P2_1/c", "share_of_atoms": 0.25, "formation_energy_eV_per_atom": -0.3, "structure_is_from": "the Materials Project"}, {"formula": "(NH4)2S", "space_group": "Fm-3m", "share_of_atoms": 0.183, "formation_energy_eV_per_atom": -0.377, "structure_is_from": "OQMD"}, {"formula": "C3H6N6", "space_group": "P2_1/c", "share_of_atoms": 0.083, "formation_energy_eV_per_atom": -0.23}], "energy_above_that_mixture_meV_per_atom": 270}, "structure": {"cell": {"a": 8.605, "b": 9.628, "c": 11.373, "alpha": 98.8, "beta": 96.46, "gamma": 89.79}, "sites": [["C", "2i", 0.0129, 0.2055, 0.4899], ["C", "2i", 0.0171, 0.4454, 0.275], ["C", "2i", 0.0395, 0.303, 0.2787], ["C", "2i", 0.0479, 0.8856, 0.3369], ["C", "2i", 0.0642, 0.1497, 0.5941], ["C", "2i", 0.07, 0.5167, 0.8255], ["C", "2i", 0.1, 0.7605, 0.9034], ["C", "2i", 0.129, 0.6209, 0.9169], ["C", "2i", 0.2051, 0.864, 0.3723], ["C", "2i", 0.2427, 0.8124, 0.4796], ["C", "2i", 0.3249, 0.1443, 0.8863], ["C", "2i", 0.3608, 0.874, 0.0574], ["C", "2i", 0.3665, 0.5482, 0.5928], ["C", "2i", 0.3867, 0.4476, 0.6677], ["C", "2i", 0.4065, 0.0432, 0.8183], ["C", "2i", 0.4095, 0.2303, 0.9816], ["C", "2i", 0.4333, 0.9676, 0.1539], ["C", "2i", 0.4355, 0.3957, 0.2018], ["C", "2i", 0.4492, 0.6751, 0.6273], ["C", "2i", 0.4878, 0.475, 0.7732], ["H", "2i", 0.0153, 0.9333, 0.2573], ["H", "2i", 0.0654, 0.5237, 0.3488], ["H", "2i", 0.09, 0.4068, 0.8327], ["H", "2i", 0.1874, 0.1312, 0.6174], ["H", "2i", 0.1955, 0.5955, 0.997], ["H", "2i", 0.1988, 0.1516, 0.8711], ["H", "2i", 0.2959, 0.8897, 0.3203], ["H", "2i", 0.2904, 0.5282, 0.5095], ["H", "2i", 0.3242, 0.3481, 0.6439], ["H", "2i", 0.3452, 0.9693, 0.7466], ["H", "2i", 0.3685, 0.0502, 0.2021], ["H", "2i", 0.4948, 0.6003, 0.165], ["N", "2i", 0.0179, 0.7991, 0.8077], ["N", "2i", 0.1368, 0.7775, 0.5473], ["N", "2i", 0.4365, 0.7764, 0.991], ["N", "2i", 0.4531, 0.2974, 0.2728], ["S", "2i", 0.1573, 0.2502, 0.4029], ["S", "2i", 0.1579, 0.8992, 0.0219], ["S", "2i", 0.302, 0.3548, 0.0697], ["S", "2i", 0.4435, 0.8078, 0.5344]], "relaxed_in": "r²SCAN+rVV10", "before_relaxation": {"source": "a measured one from the Crystallography Open Database", "space_group": "P-1", "cell": {"a": 8.68, "b": 9.778, "c": 11.564, "alpha": 97.69, "beta": 97.17, "gamma": 90.68}, "sites": [["C", "2i", 0.0079, 0.2061, 0.4876], ["C", "2i", 0.0185, 0.4426, 0.2744], ["C", "2i", 0.0372, 0.3035, 0.2788], ["C", "2i", 0.0517, 0.879, 0.3414], ["C", "2i", 0.0576, 0.1546, 0.5918], ["C", "2i", 0.0644, 0.5181, 0.8249], ["C", "2i", 0.0988, 0.754, 0.9019], ["C", "2i", 0.124, 0.6171, 0.9144], ["C", "2i", 0.2065, 0.8605, 0.3777], ["C", "2i", 0.245, 0.8123, 0.4841], ["C", "2i", 0.332, 0.1412, 0.8883], ["C", "2i", 0.3569, 0.8688, 0.0555], ["C", "2i", 0.3727, 0.5512, 0.5986], ["C", "2i", 0.3943, 0.4539, 0.6731], ["C", "2i", 0.4138, 0.0468, 0.8229], ["C", "2i", 0.4142, 0.2268, 0.9808], ["C", "2i", 0.4287, 0.9601, 0.1496], ["C", "2i", 0.4376, 0.3884, 0.1963], ["C", "2i", 0.4504, 0.6778, 0.6323], ["C", "2i", 0.4892, 0.4834, 0.7778], ["H", "2i", 0.022, 0.909, 0.27], ["H", "2i", 0.066, 0.508, 0.34], ["H", "2i", 0.081, 0.428, 0.831], ["H", "2i", 0.167, 0.14, 0.611], ["H", "2i", 0.179, 0.594, 0.983], ["H", "2i", 0.22, 0.146, 0.878], ["H", "2i", 0.283, 0.88, 0.331], ["H", "2i", 0.309, 0.534, 0.532], ["H", "2i", 0.346, 0.369, 0.655], ["H", "2i", 0.361, 0.988, 0.765], ["H", "2i", 0.365, 0.026, 0.191], ["H", "2i", 0.489, 0.574, 0.169], ["N", "2i", 0.0197, 0.7953, 0.8071], ["N", "2i", 0.1405, 0.779, 0.5516], ["N", "2i", 0.4321, 0.7755, 0.9909], ["N", "2i", 0.4553, 0.2915, 0.2678], ["S", "2i", 0.1521, 0.2487, 0.4019], ["S", "2i", 0.1553, 0.8888, 0.0193], ["S", "2i", 0.3067, 0.3461, 0.0651], ["S", "2i", 0.4447, 0.8088, 0.5392]]}}, "measured": ["Measured at 296 K: a = 8.680 Å, b = 9.778 Å, c = 11.564 Å, α = 97.69°, β = 97.17° and γ = 90.68° (Tanaka et al., Chemical Communications, 2002; COD 7114165). The relaxed volume is 4.1% smaller. In the measured cell, the relaxed fractional coordinates put every atom but H within 0.11 Å of its measured place, and every H within 0.30 Å. A measured place of H is often rough, above all where it was found with X-rays, which hardly see H and put it too near the atom that it is bonded to."], "notes_on_the_results": {"notes": ["DFT reaches this structure both by itself and after a learned potential has taken the relaxation's first steps. No distortion of lower symmetry was looked for, except any that an order of spins or orbitals brings, so the crystal may be unstable against one.", "The strongest bonds, judged by their lengths, form separate C₂₀H₁₂N₄S₄ groups, and the shortest contact between those is H–H at 2.29 Å. Between atoms other than H it is N–S at 3.15 Å.", "No moments survive from a start with parallel spins.", "The band gap is direct, at the zone-boundary point k = (0.5, 0, 0). The conduction bands are as low at a point near k = (0.46, 0.21, −0.09), to within 0.01 eV. Here k is in the reciprocal axes of the conventional cell."]}, "run_times": {"relaxation_and_ground_state": ["The learned potential PET-MAD, first guess at the structure, which DFT may not use (80 atoms): 40 s on 4 vCPUs (Intel Xeon).", "r²SCAN+rVV10 single point, 2 runs (80 atoms, 12 k-points, spin-polarised): 12 to 23 s each on 16 vCPUs.", "r²SCAN+rVV10 relaxation, 5 runs (80 atoms): from 16 s (12 k-points, 2 steps) to 48 s (12 k-points, 14 steps) on 16 vCPUs (Intel Xeon), summing to 2.6 min.", "r²SCAN+rVV10 single point with band energies, 3 runs (80 atoms, 12 k-points): from 17 s (bands at 15 k-points) to 60 s (bands at 82 k-points) on 16 vCPUs (Intel Xeon), summing to 2.1 min.", "Together these used 87 vCPU-minutes."]}}